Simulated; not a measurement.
{"formula": "K2ZnBr4", "space_group": "P2_1", "property": "effective masses", "method": {"name": "r²SCAN+rVV10 without spin–orbit coupling or phonons, as the bare bands' conductivity masses, averaged over each edge's carriers at 300 K", "program": "The DFT code and BoltzTraP2 26.3.1", "known_error": "In our tests against HSE06 with spin–orbit coupling, r²SCAN's mean masses were 8% off for the electrons of 12 semiconductors and 13% off for the holes of nine, which were mostly too light."}, "notes": ["A carrier's mass is the harmonic mean over directions.", "The distance to the next band is the least at one k-point, among the states within 0.1 eV of the edge.", "The remaining notes are on the crystal's structure and ground state.", "The gap of a halide in r²SCAN+rVV10 is typically 25 to 35% too narrow, by our tests."], "structure": {"cell": {"a": 7.167, "b": 7.399, "c": 8.934, "beta": 108.71}, "sites": [["K", "2a", 0.2124, 0, 0.05], ["K", "2a", 0.2704, -0.0021, 0.571], ["Zn", "2a", 0.2189, 0.5308, 0.7961], ["Br", "2a", 0.0181, 0.2634, 0.7427], ["Br", "2a", 0.0241, 0.2702, 0.2703], ["Br", "2a", 0.4006, 0.5582, 0.073], ["Br", "2a", 0.419, 0.5506, 0.6272]], "relaxed_in": "r²SCAN+rVV10", "starting_structure": "a measured one from the Crystallography Open Database"}, "values": {"electron_mass_mₑ": 0.4, "electron_masses_by_direction_mₑ": {"at 8° from c": 0.38, "along b": 0.4, "at 8° from the normal to the bc plane": 0.44}, "electron_density_of_states_mass_mₑ": 0.4, "effective_density_of_conduction_states_at_300_K_per_cm3": 6.2e+18, "conduction_bottom_at": "Γ", "distance_to_the_next_conduction_band_eV": 1.05, "hole_mass_mₑ": 1.5, "hole_masses_by_direction_mₑ": {"along b": 0.54, "at 7° from a": 6.7, "at 7° from the normal to the ab plane": 24}, "hole_density_of_states_mass_mₑ": 2.9, "effective_density_of_valence_states_at_300_K_per_cm3": 1.2e+20, "valence_top_at": "Γ", "distance_to_the_next_valence_band_eV": 0.03}, "ground_state": {"method": "r²SCAN+rVV10", "program": "dft", "energy_above_hull_meV_per_atom": 0, "magnetic_order": "none"}, "run_times": {"this_property": ["r²SCAN+rVV10 single point with band energies, 6 runs (14 atoms, 24 k-points): from 12 s (bands at 40 k-points) to 39 s (bands at 320 k-points) on 16 vCPUs (AMD EPYC), summing to 2.7 min.", "BoltzTraP2, band interpolation and Boltzmann transport (14 atoms, 7 bands, 559 irreducible k-points): 13 s on 4 vCPUs (AMD EPYC).", "Together these used 44 vCPU-minutes."]}}